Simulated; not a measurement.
{"material": "amorphous Hf₀.₈B₀.₂O₁.₉ on GaN", "family": "amorphous insulators on GaN and silicon carbide", "design": {"channel": "GaN", "host": "Hf", "guest": "B", "share": 0.2, "nitrogen": 0}, "what": "one cell of amorphous Hf₀.₈B₀.₂O₁.₉", "formula": "Hf32B8O76", "method": "Quenched from the melt with the learned potential PET-MAD, which also gave the vibrations, and relaxed with its cell in r²SCAN (our DFT code). The gap with vibrations is from one snapshot, so its difference from the gap at rest is noisy. A gap is at Γ. It passes over one filled level for every 20 anions, and up to as many empty ones that are spread over fewer than ten atoms. The optical permittivity is from r²SCAN in VASP.", "check_against_measurements": {"summary": "Barriers for holes were compared with 18 photoemission values from three groups, mostly of simple oxides on GaN. A change of insulator within one group's values was 0.63 eV off, against 1.03 eV for predicting no change, but among the metal oxides alone it was hardly better than predicting no change. Barriers for electrons failed the same check (1.6 eV off, no better than no change), and oxynitrides, the interface's own dipole and the other properties are unchecked.", "properties": {"barrier for holes": {"bar": "missed, with an error in a change of 0.63 eV, where 0.5 was allowed and predicting no change gives 1.03", "least_change_taken_as_resolved": "0.65 eV"}}, "failed": {"barrier for electrons": "an error in a change of 1.63 eV, against a bar of 0.50 and 1.60 for predicting no change"}}, "known_limit": "Against 12 measured cases on GaN and SiC, ten of this method's conduction edges were within about 0.8 eV, as often high as low. MgO's was about 3 eV too low, and that of an oxide of Al and Ti 1.5 eV too high. So a change in the barrier for electrons between insulators was no better than predicting none.", "caveats": ["By our own rule, a cell is partly crystallised if its cations' strongest Bragg peak is over half a perfect crystal's. Glassy ones have 0.15 to 0.4 of it, and some lie between.", "The hybrid's gaps of these glasses can miss those of real films by about 2 eV either way. Silica's is 9.9 eV against a measured 8.9 (Afanas'ev and Stesmans, 2000), and MgO's barriers on GaN are 2.3 eV for holes and 0.1 for electrons, against a measured 1.2 and 2.8 (Supardan and colleagues, 2019)."], "quench_ps": 13.8, "partly_crystallised": false, "density_g_cm3": 7.784, "optical_permittivity_zz": 3.798, "gap_ev": {"r2scan": 4.562, "hse06": 5.663, "dielectric_dependent_pbe0": 6.551, "dielectric_dependent_pbe0_with_vibrations": 6.337}, "cations": {"B": {"anions_around": 3.25, "median_bond_angstrom": 1.385}, "Hf": {"anions_around": 6.219, "median_bond_angstrom": 2.102}}, "largest_force_left_ev_angstrom": 0.022, "structure_from_learned_potential": {"lattice_angstrom": [[11.556, 0.0, 0.0], [0.0, 11.556, 0.0], [0.0, 0.0, 11.556]], "sites_fractional": [["O", 0.8772, 0.0393, 0.1595], ["O", 0.0244, 0.5752, 0.4528], ["O", 0.776, 0.1228, 0.9389], ["O", 0.2423, 0.5119, 0.242], ["Hf", 0.1333, 0.5905, 0.5924], ["O", 0.324, 0.1059, 0.6104], ["O", 0.3095, 0.6721, 0.9906], ["Hf", 0.2015, 0.0902, 0.0833], ["Hf", 0.6122, 0.2804, 0.353], ["Hf", 0.4819, 0.6827, 0.9824], ["O", 0.5588, 0.3653, 0.0871], ["B", 0.4514, 0.3656, 0.027], ["Hf", 0.3439, 0.1655, 0.3205], ["O", 0.5039, 0.5933, 0.1229], ["Hf", 0.9579, 0.9447, 0.282], ["O", 0.0557, 0.9231, 0.4488], ["Hf", 0.7947, 0.0585, 0.5005], ["Hf", 0.447, 0.6478, 0.6994], ["Hf", 0.0571, 0.1954, 0.3184], ["Hf", 0.1431, 0.4009, 0.1468], ["O", 0.2133, 0.2383, 0.204], ["O", 0.1442, 0.9886, 0.6747], ["O", 0.1284, 0.4388, 0.9861], ["O", 0.9227, 0.5191, 0.8531], ["Hf", 0.4678, 0.9441, 0.8854], ["Hf", 0.0454, 0.4054, 0.842], ["O", 0.8299, 0.4197, 0.5333], ["O", 0.6656, 0.7173, 0.9803], ["O", 0.6662, 0.7047, 0.3756], ["O", 0.9688, 0.08, 0.8039], ["O", 0.7747, 0.3052, 0.0722], ["B", 0.0262, 0.1694, 0.8639], ["O", 0.3195, 0.9557, 0.3712], ["O", 0.2915, 0.9223, 0.8305], ["O", 0.46, 0.8601, 0.0419], ["O", 0.2222, 0.9135, 0.0781], ["Hf", 0.2474, 0.0928, 0.7816], ["Hf", 0.7204, 0.4447, 0.1717], ["O", 0.3613, 0.0677, 0.1792], ["O", 0.4711, 0.7852, 0.8156], ["O", 0.5923, 0.4626, 0.2919], ["O", 0.6417, 0.947, 0.8719], ["O", 0.8227, 0.9038, 0.3983], ["O", 0.6187, 0.162, 0.2245], ["O", 0.2296, 0.6473, 0.4542], ["Hf", 0.7697, 0.5755, 0.8945], ["O", 0.613, 0.223, 0.7937], ["O", 0.4654, 0.3303, 0.9132], ["O", 0.4908, 0.1364, 0.4183], ["O", 0.5136, 0.5671, 0.8511], ["O", 0.0217, 0.5127, 0.2302], ["O", 0.7079, 0.199, 0.4693], ["Hf", 0.1923, 0.8241, 0.7255], ["Hf", 0.7188, 0.8742, 0.0163], ["O", 0.1265, 0.2182, 0.8048], ["O", 0.9831, 0.7587, 0.32], ["Hf", 0.3624, 0.8928, 0.196], ["O", 0.3536, 0.3945, 0.0829], ["O", 0.4358, 0.0829, 0.771], ["O", 0.7798, 0.3422, 0.2987], ["O", 0.8112, 0.5583, 0.2866], ["B", 0.6006, 0.0813, 0.1423], ["Hf", 0.1715, 0.7622, 0.0094], ["O", 0.097, 0.0356, 0.2322], ["B", 0.4298, 0.0761, 0.6534], ["O", 0.2712, 0.6624, 0.6954], ["O", 0.0566, 0.743, 0.6264], ["O", 0.6359, 0.9667, 0.1591], ["O", 0.2855, 0.8501, 0.5637], ["O", 0.4436, 0.4772, 0.6599], ["O", 0.6877, 0.4249, 0.8836], ["O", 0.8122, 0.6911, 0.5638], ["O", 0.5208, 0.0327, 0.593], ["O", 0.8109, 0.5615, 0.0674], ["Hf", 0.9285, 0.8074, 0.5232], ["Hf", 0.5461, 0.4082, 0.7771], ["Hf", 0.1328, 0.6403, 0.3057], ["Hf", 0.8229, 0.0028, 0.8025], ["O", 0.6392, 0.5959, 0.6276], ["O", 0.7571, 0.1303, 0.6754], ["B", 0.7227, 0.3848, 0.5559], ["Hf", 0.8976, 0.6636, 0.1822], ["O", 0.7623, 0.6845, 0.7626], ["B", 0.6935, 0.2232, 0.7076], ["O", 0.061, 0.6992, 0.1228], ["Hf", 0.8997, 0.1779, 0.0585], ["O", 0.0581, 0.1195, 0.9868], ["O", 0.9266, 0.1006, 0.3906], ["O", 0.4297, 0.5977, 0.3654], ["B", 0.5445, 0.0514, 0.4788], ["Hf", 0.9146, 0.4491, 0.3859], ["O", 0.9512, 0.267, 0.8961], ["Hf", 0.4234, 0.4839, 0.2286], ["O", 0.003, 0.2782, 0.1677], ["O", 0.694, 0.3356, 0.6634], ["O", 0.1008, 0.7747, 0.8608], ["O", 0.042, 0.3395, 0.3999], ["O", 0.5565, 0.1105, 0.0349], ["O", 0.4898, 0.8316, 0.3003], ["O", 0.2002, 0.1541, 0.4193], ["Hf", 0.5805, 0.5827, 0.4497], ["O", 0.6266, 0.4092, 0.4902], ["O", 0.8578, 0.8873, 0.9266], ["O", 0.4802, 0.7134, 0.5414], ["Hf", 0.6655, 0.8568, 0.3089], ["Hf", 0.2031, 0.9933, 0.5038], ["B", 0.7393, 0.6585, 0.6513], ["O", 0.4279, 0.3169, 0.3134], ["O", 0.263, 0.7602, 0.2611], ["O", 0.1099, 0.4572, 0.6909], ["Hf", 0.6456, 0.2456, 0.9673], ["O", 0.2959, 0.1141, 0.9471], ["O", 0.6342, 0.9851, 0.4365], ["O", 0.7936, 0.8068, 0.1793], ["O", 0.8571, 0.9354, 0.6251], ["Hf", 0.36, 0.7656, 0.4248]]}, "structure_after_r2scan": {"lattice_angstrom": [[11.525, -0.023, -0.027], [-0.023, 11.11, -0.112], [-0.027, -0.112, 11.687]], "sites_fractional": [["O", 0.8781, 0.0223, 0.1467], ["O", 0.0132, 0.5968, 0.4582], ["O", 0.7562, 0.1041, 0.9923], ["O", 0.2469, 0.5147, 0.2359], ["Hf", 0.1386, 0.5872, 0.5946], ["O", 0.3227, 0.1234, 0.6163], ["O", 0.3306, 0.6565, 0.0135], ["Hf", 0.1948, 0.0924, 0.0829], ["Hf", 0.6133, 0.2829, 0.3452], ["Hf", 0.5019, 0.6894, 0.9881], ["O", 0.5387, 0.3576, 0.0897], ["B", 0.4384, 0.3611, 0.0194], ["Hf", 0.34, 0.166, 0.3247], ["O", 0.5468, 0.5833, 0.1205], ["Hf", 0.9574, 0.9439, 0.2799], ["O", 0.0599, 0.922, 0.4486], ["Hf", 0.8017, 0.0502, 0.5029], ["Hf", 0.4576, 0.6493, 0.7045], ["Hf", 0.0578, 0.2054, 0.3232], ["Hf", 0.1446, 0.4052, 0.1371], ["O", 0.2107, 0.2436, 0.2089], ["O", 0.1446, 0.9951, 0.6784], ["O", 0.1065, 0.4422, 0.9796], ["O", 0.9008, 0.5256, 0.8368], ["Hf", 0.4844, 0.9583, 0.8914], ["Hf", 0.0228, 0.4044, 0.8369], ["O", 0.8138, 0.4096, 0.5273], ["O", 0.6723, 0.7443, 0.9862], ["O", 0.6653, 0.6972, 0.3816], ["O", 0.9416, 0.063, 0.8073], ["O", 0.7738, 0.3204, 0.0776], ["B", 0.0035, 0.1564, 0.8616], ["O", 0.3225, 0.9721, 0.3763], ["O", 0.293, 0.936, 0.8368], ["O", 0.456, 0.8636, 0.0427], ["O", 0.2257, 0.9124, 0.0772], ["Hf", 0.2457, 0.1061, 0.7871], ["Hf", 0.7104, 0.4678, 0.164], ["O", 0.3587, 0.0732, 0.1791], ["O", 0.4704, 0.7887, 0.824], ["O", 0.5929, 0.4633, 0.2961], ["O", 0.6571, 0.9478, 0.8639], ["O", 0.8247, 0.8962, 0.396], ["O", 0.6141, 0.17, 0.2044], ["O", 0.232, 0.64, 0.4536], ["Hf", 0.7532, 0.5968, 0.8884], ["O", 0.6306, 0.2081, 0.8127], ["O", 0.4613, 0.3307, 0.9071], ["O", 0.4972, 0.1419, 0.4142], ["O", 0.5493, 0.5775, 0.8499], ["O", 0.0247, 0.5163, 0.2281], ["O", 0.7202, 0.2154, 0.4791], ["Hf", 0.2004, 0.8274, 0.7275], ["Hf", 0.7545, 0.9122, 0.0311], ["O", 0.1004, 0.2125, 0.8024], ["O", 0.9905, 0.76, 0.3105], ["Hf", 0.3673, 0.8955, 0.1956], ["O", 0.3402, 0.3972, 0.0721], ["O", 0.4399, 0.0895, 0.7706], ["O", 0.775, 0.3487, 0.2957], ["O", 0.8145, 0.5688, 0.2733], ["B", 0.5871, 0.0749, 0.1356], ["Hf", 0.1899, 0.7515, 0.006], ["O", 0.0942, 0.0395, 0.2319], ["B", 0.4275, 0.084, 0.6543], ["O", 0.2783, 0.6605, 0.6919], ["O", 0.0639, 0.7454, 0.6284], ["O", 0.625, 0.9619, 0.1655], ["O", 0.2894, 0.8562, 0.5646], ["O", 0.4455, 0.4726, 0.6765], ["O", 0.6895, 0.4229, 0.8961], ["O", 0.8158, 0.6826, 0.561], ["O", 0.5127, 0.0331, 0.5881], ["O", 0.8108, 0.5724, 0.0532], ["Hf", 0.945, 0.7798, 0.5006], ["Hf", 0.559, 0.3993, 0.7801], ["Hf", 0.1388, 0.6414, 0.306], ["Hf", 0.8207, 0.9433, 0.7782], ["O", 0.6425, 0.5997, 0.6358], ["O", 0.7486, 0.1006, 0.6745], ["B", 0.7142, 0.3371, 0.5419], ["Hf", 0.9107, 0.6619, 0.1656], ["O", 0.7617, 0.7266, 0.7546], ["B", 0.695, 0.2005, 0.7158], ["O", 0.075, 0.6988, 0.1155], ["Hf", 0.8986, 0.1849, 0.0619], ["O", 0.048, 0.113, 0.9853], ["O", 0.924, 0.103, 0.3851], ["O", 0.432, 0.5979, 0.3602], ["B", 0.5447, 0.0545, 0.4782], ["Hf", 0.897, 0.4548, 0.3904], ["O", 0.927, 0.2588, 0.8984], ["Hf", 0.4275, 0.483, 0.2199], ["O", 0.0035, 0.2818, 0.1716], ["O", 0.6884, 0.3119, 0.6633], ["O", 0.1206, 0.7555, 0.8582], ["O", 0.033, 0.3533, 0.4076], ["O", 0.5377, 0.0931, 0.0273], ["O", 0.4896, 0.8329, 0.3057], ["O", 0.1966, 0.1661, 0.425], ["Hf", 0.5774, 0.5731, 0.4558], ["O", 0.6091, 0.3919, 0.4949], ["O", 0.8731, 0.8671, 0.9245], ["O", 0.4791, 0.7079, 0.5442], ["Hf", 0.6687, 0.85, 0.3087], ["Hf", 0.2016, 0.0016, 0.5099], ["B", 0.7417, 0.6708, 0.6496], ["O", 0.4273, 0.3215, 0.3065], ["O", 0.264, 0.767, 0.2682], ["O", 0.1012, 0.4554, 0.6939], ["Hf", 0.6443, 0.2455, 0.9825], ["O", 0.2821, 0.1435, 0.9513], ["O", 0.6393, 0.9891, 0.4385], ["O", 0.8023, 0.8095, 0.1825], ["O", 0.8691, 0.9198, 0.6086], ["Hf", 0.3634, 0.7668, 0.4263]]}, "run_times": ["r²SCAN and HSE06 on the channel's crystal in our DFT code (4 atoms): 11 s on 16 vCPUs (Intel Xeon).", "melt, quench and vibrations of the glass with PET-MAD, 6 runs (116 atoms): 1,076 to 4,463 s each on 4 vCPUs (AMD EPYC, Intel Xeon).", "r²SCAN relaxation of the glass in our DFT code, 6 runs (116 atoms): 196 to 1,174 s each on 16 vCPUs (AMD EPYC, Intel Xeon).", "levels of the glass in our DFT code, once with HSE06 and twice with dielectric-dependent PBE0, 6 runs (116 atoms): 834 to 1,668 s each on 16 vCPUs (Intel Xeon).", "melt and quench of the insulator on the channel with PET-MAD, 10 runs (293 atoms): 822 to 1,838 s each on 16 vCPUs (AMD EPYC, Intel Xeon).", "r²SCAN relaxation of the stack in our DFT code, 10 runs (383 atoms): 527 to 938 s each on 16 vCPUs (AMD EPYC, Intel Xeon)."]}